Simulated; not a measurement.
{"formula": "Li3Ca2US6", "space_group": "C2/m", "property": "magnetic ordering temperature, exchange couplings and magnons", "method": {"name": "r²SCAN fit to collinear orders' energies, with a classical Monte Carlo", "program": "The DFT code and UppASD 6.0.2", "known_error": "Our tests had too few crystals with such spins to give its error."}, "notes": ["The couplings are from the energies of collinear orders, with the relaxed crystal held. 10 runs were made, in cells of up to 24 atoms. The k-meshes have 18 to 24 points.", "The Curie–Weiss temperature is much rougher than an ordering temperature, and can have the wrong sign where couplings compete.", "With the same couplings, quantum spins S would have mean-field and Curie–Weiss temperatures (S + 1)/S times as large as these classical ones.", "The remaining notes are on the crystal's structure and ground state.", "A partly filled 5f shell has several states in r²SCAN, and a calculation can end in one that is up to 0.1 eV per atom above the lowest, with another gap and another ranking of the magnetic orders.", "The ground state's moments on uranium are the spins alone, without the orbital moments that spin–orbit coupling brings. The real moments on uranium, and their order, may be quite different, or they may vanish.", "r²SCAN puts the filled 5f levels of uranium too high and the empty ones too low, so the real gap may be much wider than r²SCAN's.", "With spin–orbit coupling a gap in r²SCAN is usually too narrow, so it needn't be nearer the real one than the gap without.", "r²SCAN can choose the wrong magnetic order, or give one to a crystal that really has none."], "values": {"neel_temperature_K": null}, "structure": {"cell": {"a": 6.814, "b": 11.907, "c": 6.536, "beta": 109.8}, "sites": [["Li", "2a", 0, 0, 0], ["Li", "4g", 0, 0.3507, 0], ["Ca", "4h", 0, 0.1683, 0.5], ["U", "2d", 0, 0.5, 0.5], ["S", "4i", 0.2636, 0, 0.7444], ["S", "8j", 0.2367, 0.3444, 0.7511]], "relaxed_in": "r²SCAN", "starting_structure": "a calculated one from the Alexandria database"}, "ground_state": {"method": "r²SCAN", "program": "dft", "energy_above_hull_meV_per_atom": 0, "magnetic_order": "antiferromagnetic"}, "notes_on_the_results": {"notes": ["Because of the f moments of U, none of the figures below is given as a value.", "They are fitted to E = −Σ J e·e over pairs of unit vectors, so a positive J favours parallel spins. There are 5 couplings, out to 8.6 Å, which take in those of longer bonds. They have as many terms as there are energies, so nothing tests the fit. The spins are U 1.0 μB, by the orders' net moments. Spin–orbit coupling is left out, and the functional describes the f moments of U badly, so what follows may be far from the truth.", "The chief couplings in meV, each with the first atom's number of such neighbours and how their spins lie: U–U +0.02 (2 at 6.54 Å, opposed), +0.10 (2 at 6.81 Å, parallel), +0.04 (4 at 6.86 Å, parallel), −0.36 (2 at 7.68 Å, opposed), −0.13 (4 at 8.64 Å, opposed).", "All of one atom's couplings add up to: U +1.55 meV. In such a sum each counts as positive where it favours this order. In the model, parallel spins lie 1.2 meV per spin above this order, with the structure held.", "In the model this order is stable against every small turn, so no spiral, canting or other order lies lower.", "In a classical Monte Carlo (UppASD) it orders at 4.5 K, against 6.0 K in mean field. The Curie–Weiss temperature is −3.2 K for these classical spins.", "Magnons, by UppASD's linear spin-wave theory without anisotropy: their band is 3.5 meV wide, and long waves travel at 2.6 km/s in the fastest direction and 1.0 in the slowest."]}, "run_times": {"this_property": ["r²SCAN single point, 8 runs (24 atoms, spin-polarised): from 6 s to 19 s (both of those: 24 k-points) on 16 vCPUs, summing to 94 s.", "r²SCAN single point, 2 runs (24 atoms, 18 k-points, spin-polarised): 31 s each on 4 vCPUs (Intel Xeon).", "UppASD, classical Heisenberg Monte Carlo temperature scan with the model's ground state and spin waves (2 spins and 14 couplings per cell, supercells of some thousands of spins): 17 s on 16 vCPUs (AMD EPYC).", "Together these used 34 vCPU-minutes."]}}